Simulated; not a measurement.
{"series": "H beside an impurity on one O site of β-Ga₂O₃ (at O102) in a stack of amorphous SiO₂ on β-Ga₂O₃(-201), by the impurity", "what_changes": "the impurity", "about": "These values are gathered from the members' own records, and the series may have further members that aren't given here. A pair of members is compared in the methods that have both. The methods disagree on it if two put it in opposite orders, each by more than any stated margin, and it's otherwise too close to tell if one is within that margin. Signs are counted likewise. A percentage is null where the mean size is within the margin. Agreement between methods doesn't show that they're right.", "quantities": [{"quantity": "the binding energy against the free atoms or radicals, in eV, with the Fermi level at mid-gap in β-Ga₂O₃"}, {"quantity": "the energy that passivation takes up, in eV, with atoms exchanged with their elements and the Fermi level at mid-gap in β-Ga₂O₃"}, {"quantity": "the level +2/+1 with the passivant, in eV over the valence edge of β-Ga₂O₃", "methods_and_checks": ["Plane-wave PAW DFT, with waves that fade out about a cutoff of 510 eV and end at 561, the one k-point (¼, ¼, ¼) and 0.01 eV of Gaussian smearing. The meta-GGA r²SCAN and the screened hybrid HSE06 each relaxed all the atoms, at a fixed lattice. The learned potential PET-MAD proposed the forms. Each defect is in its lowest held charge, and a group such as OH is whole unless a note says otherwise. A layer's band edges are calculated apart, in the same functional on a k-mesh, and lined up by the potential at its inner atoms. They are the bulk material's, and lack a thin layer's confinement, though a monolayer's are those of the lone sheet. A crystal's have r²SCAN's shift from spin–orbit coupling, which nothing else has, and a glass's lie in the tails of its bands. Against 10 measured activation energies of H₂'s reaction with dangling bonds and of the H's loss, with zero-point terms, HSE06 was 0.35 eV off on average (16% of their size). That missed our marks, but beat predicting no change between like cases. The others' mean misses were: HISS 0.36 eV (17%), r²SCAN 0.39 eV (18%). At the Si and Ge of a channel, its barriers counted from H₂ in the gas were on average 0.33 eV too low (21%), and its energies to free an H atom 0.48 eV too high (18%). Some of the measured barriers count from H₂ dissolved in the oxide, which could move that first error by 0.1 eV (6%) either way. Those are all in Si, SiGe, SiC or SiO₂, and no other material's, passivant's or step's energy was checked. r²SCAN's anharmonic X–H stretches were on average 2.6% from 12 measured ones, some of them on free surfaces. That failed our check, as it did no better between like cases than predicting no change. Against 10 measured levels of dangling bonds at Si and SiC under SiO₂, HSE06 was 0.58 eV off on average (28% of the gap). That failed our check, as it did no better between like cases than predicting no change. On Si its +1/0 levels were on average 0.31 eV too low (28%), and its 0/−1 levels 0.13 eV too high (12%). On SiC those of a C adatom over a second-layer C, which may not be the measured centre, were 2.01 eV too high (62%). Against 46 measured levels of main-group defects in bulk crystals, placed in the middle of such stacks' channels, HSE06 gave a value for 43, and was 0.13 eV off on average (7% of the gap). That missed our marks, but beat predicting no change between like cases. Against 24 measured levels of transition metals placed likewise, HSE06 was 0.18 eV off on average (13% of the gap). That passed our check. Against 9 measured levels in insulators, which are less surely assigned, HSE06 gave a value for 7, and was 0.54 eV off on average (8% of the insulator's calculated gap), mostly too low. That missed our marks, but beat predicting no change between like cases. Against 36 measured valence offsets at insulators, HSE06 was 0.73 eV off on average (36% of their size), mostly too low. That missed our marks, but beat predicting no change between like cases. HSE06's isotropic hyperfine couplings were a median of 22% from 9 measured ones. That missed our marks, but beat predicting no change between like cases. For amorphous SiO₂ on β-Ga₂O₃(-201), the HSE06 barrier for holes from β-Ga₂O₃ into amorphous SiO₂, as a mean over its interfaces, is 0.39 eV (39%) under the median of 3 laboratories' measurements, which span 0.8 eV. On amorphous SiO₂ on β-Ga₂O₃(-201): In HSE06 the clean stack has filled states on O up to 0.4 eV over the crystal's valence edge, which can take a hole from a defect."], "members": [{"member": "C", "note": "In HSE06 these two charges are never the lowest together. In HSE06's charge +7 and +5 the passivant isn't bonded to C250, as it is in the rest. A level between the two sorts moves the passivant, which may have a barrier. This site's other passivants may count from the higher form, so their energies needn't compare with these. Bare: In HSE06 these atoms have left their sites in the clean stack, by up to 2.8 Å: in charge +6, C250, Ga23, Ga38, O116 and O137; in charge +5, C250, O116 and O137; in charge +4, O116 and O137; in charge +3, O103; in charge +2, C250. The energies and levels of such a charge include that rearrangement. Bare: In HSE06's charge +6 and +5 the stack has rebonded well beyond the defect, and an atom over 5 Å away has moved by over 1 Å. Its energy and levels include that rearrangement. Bare: In HSE06 the far atoms' potential fits the model of charge +6 poorly, so its correction is less sure. With the passivant: In HSE06 these atoms have left their sites in the clean stack, by up to 2.2 Å: in charge +7, C250, Ga23, Ga38, O116 and O137; in charge +5, O116 and O137; in charge +4 and +3, C250. The energies and levels of such a charge include that rearrangement. With the passivant: In HSE06's charge +7 and +5 the stack has rebonded well beyond the defect, and an atom over 5 Å away has moved by over 1 Å. Its energy and levels include that rearrangement. With the passivant: In HSE06 the far atoms' potential fits the model of charge +7 and +5 poorly, so its correction is less sure.", "HISS": 2.42, "TASK": 1.06, "r²SCAN": 1.03}, {"member": "N", "note": "In HSE06 these two charges are never the lowest together. In HSE06's charge +6, +2 and +1 the passivant isn't bonded to N250, as it is in the rest. A level between the two sorts moves the passivant, which may have a barrier. Bare: In HSE06 these atoms have left their sites in the clean stack, by up to 2.4 Å: in charge +5, N250, O116 and Si165. The energies and levels of such a charge include that rearrangement. Bare: In charge −1 the atoms ended in different forms in HSE06 and r²SCAN, so part of their difference is one of structure. Bare: In HSE06 the far atoms' potential fits the model of charge +5 poorly, so its correction is less sure. With the passivant: In HSE06's charge +6 every held start rebonded, so that the defect left the site at which it was made, or spread into the glass. A level to a charge that stayed includes that rearrangement, which needn't be undone when the carrier returns. With the passivant: In charge +2 the atoms ended in different forms in HSE06 and r²SCAN, so part of their difference is one of structure. With the passivant: In HSE06 the far atoms' potential fits the model of charge +6 poorly, so its correction is less sure. ", "HSE06": 1.18, "TASK": 0.09, "r²SCAN": 0.11}]}, {"quantity": "the level +1/0 with the passivant, in eV over the valence edge of β-Ga₂O₃", "methods_and_checks": ["Plane-wave PAW DFT, with waves that fade out about a cutoff of 510 eV and end at 561, the one k-point (¼, ¼, ¼) and 0.01 eV of Gaussian smearing. The meta-GGA r²SCAN and the screened hybrid HSE06 each relaxed all the atoms, at a fixed lattice. The learned potential PET-MAD proposed the forms. Each defect is in its lowest held charge, and a group such as OH is whole unless a note says otherwise. A layer's band edges are calculated apart, in the same functional on a k-mesh, and lined up by the potential at its inner atoms. They are the bulk material's, and lack a thin layer's confinement, though a monolayer's are those of the lone sheet. A crystal's have r²SCAN's shift from spin–orbit coupling, which nothing else has, and a glass's lie in the tails of its bands. Against 10 measured activation energies of H₂'s reaction with dangling bonds and of the H's loss, with zero-point terms, HSE06 was 0.35 eV off on average (16% of their size). That missed our marks, but beat predicting no change between like cases. The others' mean misses were: HISS 0.36 eV (17%), r²SCAN 0.39 eV (18%). At the Si and Ge of a channel, its barriers counted from H₂ in the gas were on average 0.33 eV too low (21%), and its energies to free an H atom 0.48 eV too high (18%). Some of the measured barriers count from H₂ dissolved in the oxide, which could move that first error by 0.1 eV (6%) either way. Those are all in Si, SiGe, SiC or SiO₂, and no other material's, passivant's or step's energy was checked. r²SCAN's anharmonic X–H stretches were on average 2.6% from 12 measured ones, some of them on free surfaces. That failed our check, as it did no better between like cases than predicting no change. Against 10 measured levels of dangling bonds at Si and SiC under SiO₂, HSE06 was 0.58 eV off on average (28% of the gap). That failed our check, as it did no better between like cases than predicting no change. On Si its +1/0 levels were on average 0.31 eV too low (28%), and its 0/−1 levels 0.13 eV too high (12%). On SiC those of a C adatom over a second-layer C, which may not be the measured centre, were 2.01 eV too high (62%). Against 46 measured levels of main-group defects in bulk crystals, placed in the middle of such stacks' channels, HSE06 gave a value for 43, and was 0.13 eV off on average (7% of the gap). That missed our marks, but beat predicting no change between like cases. Against 24 measured levels of transition metals placed likewise, HSE06 was 0.18 eV off on average (13% of the gap). That passed our check. Against 9 measured levels in insulators, which are less surely assigned, HSE06 gave a value for 7, and was 0.54 eV off on average (8% of the insulator's calculated gap), mostly too low. That missed our marks, but beat predicting no change between like cases. Against 36 measured valence offsets at insulators, HSE06 was 0.73 eV off on average (36% of their size), mostly too low. That missed our marks, but beat predicting no change between like cases. HSE06's isotropic hyperfine couplings were a median of 22% from 9 measured ones. That missed our marks, but beat predicting no change between like cases. For amorphous SiO₂ on β-Ga₂O₃(-201), the HSE06 barrier for holes from β-Ga₂O₃ into amorphous SiO₂, as a mean over its interfaces, is 0.39 eV (39%) under the median of 3 laboratories' measurements, which span 0.8 eV. On amorphous SiO₂ on β-Ga₂O₃(-201): In HSE06 the clean stack has filled states on O up to 0.4 eV over the crystal's valence edge, which can take a hole from a defect."], "members": [{"member": "C", "note": "In HSE06 these two charges are never the lowest together. In HSE06's charge +7 and +5 the passivant isn't bonded to C250, as it is in the rest. A level between the two sorts moves the passivant, which may have a barrier. This site's other passivants may count from the higher form, so their energies needn't compare with these. Bare: In HSE06 these atoms have left their sites in the clean stack, by up to 2.8 Å: in charge +6, C250, Ga23, Ga38, O116 and O137; in charge +5, C250, O116 and O137; in charge +4, O116 and O137; in charge +3, O103; in charge +2, C250. The energies and levels of such a charge include that rearrangement. Bare: In HSE06's charge +6 and +5 the stack has rebonded well beyond the defect, and an atom over 5 Å away has moved by over 1 Å. Its energy and levels include that rearrangement. Bare: In HSE06 the far atoms' potential fits the model of charge +6 poorly, so its correction is less sure. With the passivant: In HSE06 these atoms have left their sites in the clean stack, by up to 2.2 Å: in charge +7, C250, Ga23, Ga38, O116 and O137; in charge +5, O116 and O137; in charge +4 and +3, C250. The energies and levels of such a charge include that rearrangement. With the passivant: In HSE06's charge +7 and +5 the stack has rebonded well beyond the defect, and an atom over 5 Å away has moved by over 1 Å. Its energy and levels include that rearrangement. With the passivant: In HSE06 the far atoms' potential fits the model of charge +7 and +5 poorly, so its correction is less sure.", "HSE06": 2.87, "HISS": 3.47}, {"member": "N", "note": "In HSE06 these two charges are never the lowest together. In HSE06's charge +6, +2 and +1 the passivant isn't bonded to N250, as it is in the rest. A level between the two sorts moves the passivant, which may have a barrier. Bare: In HSE06 these atoms have left their sites in the clean stack, by up to 2.4 Å: in charge +5, N250, O116 and Si165. The energies and levels of such a charge include that rearrangement. Bare: In charge −1 the atoms ended in different forms in HSE06 and r²SCAN, so part of their difference is one of structure. Bare: In HSE06 the far atoms' potential fits the model of charge +5 poorly, so its correction is less sure. With the passivant: In HSE06's charge +6 every held start rebonded, so that the defect left the site at which it was made, or spread into the glass. A level to a charge that stayed includes that rearrangement, which needn't be undone when the carrier returns. With the passivant: In charge +2 the atoms ended in different forms in HSE06 and r²SCAN, so part of their difference is one of structure. With the passivant: In HSE06 the far atoms' potential fits the model of charge +6 poorly, so its correction is less sure. ", "HSE06": 1.07, "HISS": 1.69, "TASK": 0.19, "r²SCAN": 0.27}]}]}